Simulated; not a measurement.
{"formula": "Sr2MgPd2Zn", "space_group": "Ibam", "property": "electric field gradients and quadrupole couplings", "method": {"name": "r²SCAN", "program": "our DFT code", "known_error": "In our tests on 74 crystals, 83 quadrupole couplings of various elements lay typically 10% from the measured ones, and within 25% four times in five, though small ones can be far off."}, "notes": ["The gradients are for atoms at rest. Vzz is the tensor's principal value of largest size. A coupling is the size of eQVzz/h, for the isotope's tabulated quadrupole moment Q (Stone, IAEA, INDC(NDS)-0833, 2021).", "The gradient at Pd is what is left of large parts that cancel. In our repeats of gradients over 0.3 × 10²¹ V/m² that passed our other checks, our DFT code's and VASP's sizes differed by over a quarter at 3 of 36 sites of Pd and 12 of 55 of Pt."], "caution": "Some of these results are doubtful; see the notes after them.", "values": {"sites": {"Sr": {"Vzz_1e21_V_per_m2": 1.45, "asymmetry": 0.01, "isotope": "87Sr", "quadrupole_coupling_size_MHz": 10.7, "highest_NQR_line_MHz": 1.78}, "Mg": {"Vzz_1e21_V_per_m2": 0.31, "asymmetry": 0.84, "isotope": "25Mg", "quadrupole_coupling_size_MHz": 1.47, "highest_NQR_line_MHz": 0.399}, "Pd": {"Vzz_1e21_V_per_m2": -4.17, "asymmetry": 0.46, "isotope": "105Pd", "quadrupole_coupling_size_MHz": 66.5, "highest_NQR_line_MHz": 19.2}, "Zn": {"Vzz_1e21_V_per_m2": -0.71, "asymmetry": 0.19, "Vzz_axis": "along a", "isotope": "67Zn", "quadrupole_coupling_size_MHz": 2.09, "highest_NQR_line_MHz": 0.623}}}, "structure": {"cell": {"a": 6.146, "b": 15.36, "c": 6.222}, "sites": [["Sr", "8j", 0.2449, 0.3313, 0], ["Mg", "4a", 0, 0, 0.25], ["Pd", "8j", 0.2402, 0.5991, 0], ["Zn", "4b", 0.5, 0, 0.25]], "relaxed_in": "r²SCAN", "starting_structure": "a calculated one from the Alexandria database"}, "ground_state": {"method": "r²SCAN", "program": "our DFT code", "energy_above_hull_meV_per_atom": 31, "magnetic_order": "none"}, "notes_on_the_results": {"notes": ["At Zn, a coarser mesh of k-points changes the gradient by 9%.", "At Sr, Mg and Pd, a coarser mesh of k-points may change the gradient by up to a quarter, or by 0.04 × 10²¹ V/m² where it is small.", "Where the asymmetry is near 1, Vzz's sign and axis say little."]}, "run_times": {"this_property": ["Our DFT code, r²SCAN single point with electric field gradients, 2 runs (12 atoms): 14 s (320 k-points) and 23 s (864 k-points) on 16 vCPUs (AMD EPYC)."]}}